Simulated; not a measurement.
{"formula": "Ti4GeSi7", "space_group": "I2_12_12_1", "property": "Bader charges", "method": {"name": "r²SCAN, with Bader's analysis of the density", "program": "our DFT code", "known_error": "In our tests on over 100 crystals, our DFT code's and VASP's mean charges of an element differed by 0.01 e in the median, and by about 0.3 e at most, in perchlorates, where our DFT code's match a calculation with all the electrons."}, "notes": ["A Bader charge is not an oxidation state: in a salt it's usually smaller, and in an alloy it also counts how the atoms share the space.", "Our own script averages the atoms' charges, and gives any maximum of the density on a bond between two like atoms of a non-metal or metalloid to those atoms.", "Electrons between the atoms, as in an electride, count as an atom's unless the density has a maximum there."], "structure": {"cell": {"a": 8.28, "b": 8.553, "c": 9.618}, "sites": [["Ti", "4a", 0.2494, 0, 0.25], ["Ti", "4b", 0.25, 0.5006, 0], ["Ti", "4c", 0, 0.25, 0.3747], ["Ti", "4c", 0, 0.25, 0.8766], ["Ge", "4a", 0.5862, 0, 0.25], ["Si", "4a", 0.9164, 0, 0.25], ["Si", "8d", 0.0894, 0.0015, 0.0031], ["Si", "8d", 0.1624, 0.2509, 0.1257], ["Si", "8d", 0.1633, 0.2461, 0.6218]], "relaxed_in": "r²SCAN", "starting_structure": "an ordered model of a disordered alloy, made by putting other elements into a structure from the Materials Project or the Crystallography Open Database and relaxing it with the learned potential PET-OMat"}, "values": {"mean_charges_e": {"Ti": 1.26, "Ge": -0.66, "Si": -0.62}, "mean_basin_volumes_Å3": {"Ti": 9.8, "Ge": 17.0, "Si": 16.3}}, "ground_state": {"method": "r²SCAN", "program": "our DFT code", "energy_above_hull_meV_per_atom": 45, "magnetic_order": "none"}, "run_times": {"this_property": ["Our DFT code, r²SCAN single point with Bader charges (24 atoms, 288 k-points): 28 s on 16 vCPUs (AMD EPYC)."]}}